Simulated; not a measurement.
{"material": "amorphous Hf₂Sc₂O₇ on GaP", "family": "amorphous insulators on silicon, germanium and other cubic channels", "design": {"channel": "GaP", "host": "Hf", "guest": "Sc", "share": 0.5, "nitrogen": 0}, "what": "band alignment of amorphous Hf₂Sc₂O₇ and GaP(001), as the mean of 10 stacks", "method": "A stack is periodic, with two abrupt interfaces on GaP(001), and has no native oxide, interlayer, hydrogen or fixed charge. Both of the channel's faces end in Ga. The insulator has just enough extra anions to take the electrons of the faces' cut bonds. The insulator was melted and quenched between the faces by the learned potential PET-MAD, with every mass set to 25 u, under restraints that keep the channel whole, its back bonds free of anions, the anions apart and the film unpolarised. Then r²SCAN relaxed it for up to about eight steps at one k-point, with the channel's inner planes held, and lined up the two sides by the potentials at their atoms. The insulator's edges are medians over 6 cells of the glass alone, which PET-MAD quenched and r²SCAN relaxed. They are from PBE0 with 1/ε∞ of exact exchange, in one snapshot of PET-MAD's zero-point and 300 K vibrations. The channel's edges are HSE06's at r²SCAN's lattice, with the valence edge raised as spin–orbit coupling raises r²SCAN's. The code is our DFT code, but for the channel's lattice and spin–orbit shift and the glass's ε∞, which are VASP's. The optical permittivity is from r²SCAN in VASP.", "check_against_measurements": {"summary": "This method failed its check, against internal photoemission from one group on 12 channels and photoemission from seven groups on silicon. Between channels, a change in the insulator's conduction edge over the channel's valence edge was 0.68 eV off (root mean square), where 0.5 was allowed and predicting no change gives 0.70. A change of insulator was 0.69 eV off for electrons, against 0.64, and 0.87 for holes, against 0.92. Without silica, both were about twice as far off as predicting no change. Against internal photoemission, the conduction edges of insulators other than silica lay 0.5 eV too low on silicon, on average, and 0.5 eV too high on germanium. Barriers for holes were 0.7 eV too high on average, and Al₂O₃'s and HfO₂'s on silicon 0.9 to 2.3 eV too high. Nine of the alloy channels weren't compared, SiGe among them. The channel's gap, which the barrier for electrons subtracts, is unchecked, as are the density, the permittivity and the bonds.", "properties": {}}, "caveats": ["The potential feels no long-range field, and it sets where the ions near the interface end up, and so the interface's dipole. Melting eight pairs again in r²SCAN moved their mean barriers by up to 0.7 eV, and the standard errors leave that out.", "A stack has a gap if r²SCAN gives it over 0.3 eV at its one k-point. The others are averaged in, and the mean is unsound if they are the majority.", "By our own rule, a cell is partly crystallised if its cations' strongest Bragg peak is over half a perfect crystal's. Glassy ones have 0.15 to 0.4 of it, and some lie between.", "The hybrid's gaps of these glasses can miss those of real films by about 2 eV either way. Silica's is 9.9 eV against a measured 8.9 (Afanas'ev and Stesmans, 2000)."], "percent_of_stacks_with_a_gap": 100.0, "channel_gap_ev": 2.237, "values": {"electron_barrier_ev": 1.483, "hole_barrier_ev": 2.359, "insulator_gap_ev": 6.079, "density_g_cm3": 6.481, "optical_permittivity": 4.061}, "standard_errors_of_sampling": {"electron_barrier_ev": 0.092, "hole_barrier_ev": 0.086, "insulator_gap_ev": 0.112, "density_g_cm3": 0.077, "optical_permittivity": 0.044}, "standard_deviation_between_stacks_ev": 0.214, "with_the_glass_edges_from": {"r2scan": {"electron_barrier_ev": 0.764, "hole_barrier_ev": 1.49}, "hse06": {"electron_barrier_ev": 1.225, "hole_barrier_ev": 2.179}, "dielectric_dependent_pbe0_at_rest": {"electron_barrier_ev": 1.566, "hole_barrier_ev": 2.522}}, "partly_crystallised_but_counted_with_the_rest": {"stacks": "0 of 10", "cells_of_the_glass": "0 of 6"}, "definitions": "The barrier for holes is the channel's valence edge less the insulator's, and that for electrons is the insulator's conduction edge less the channel's. By our own rule, the glass's valence edge passes over one filled level for every 20 anions, which in oxides usually puts it 0.2 to 0.7 eV under the highest, and with nitrogen can put it further. Its conduction edge passes over up to as many empty levels that are spread over fewer than ten atoms.", "run_times": ["r²SCAN and HSE06 on the channel's crystal in our DFT code (8 atoms): 15 s on 16 vCPUs (AMD EPYC).", "melt, quench and vibrations of the glass with PET-MAD, 6 runs (99 atoms): 1,914 to 2,050 s each on 4 vCPUs (AMD EPYC).", "r²SCAN relaxation of the glass in our DFT code, 6 runs (99 atoms): 105 to 473 s each on 16 vCPUs (AMD EPYC, Intel Xeon).", "levels of the glass in our DFT code, once with HSE06 and twice with dielectric-dependent PBE0, 6 runs (99 atoms): 345 to 867 s each on 16 vCPUs (AMD EPYC, Intel Xeon).", "melt and quench of the insulator on the channel with PET-MAD, 10 runs (221 atoms): 519 to 1,224 s each on 16 vCPUs (AMD EPYC, Intel Xeon).", "r²SCAN relaxation of the stack in our DFT code, 10 runs (221 atoms): 170 to 660 s each on 16 vCPUs (AMD EPYC, Intel Xeon)."]}